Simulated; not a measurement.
{"formula": "SrFe4Am3O12", "space_group": "Pm", "property": "orbital make-up of the electronic states", "method": {"name": "r²SCAN+U (U = 2.5 eV on Fe), with Löwdin's projections of the states", "program": "our DFT code", "known_error": "In our tests on eleven compounds of Cr to Ni, VASP's U, which acts on other orbitals than our DFT code's, gave the d states 1 to 9 points more of the valence edge, in one made the lowest empty state another band's, and moved the d states' centre up by up to 0.4 eV and the anion's p down by up to 0.6 in the five where those were compared, while another choice of orbitals often changes a share by 10 to 60% of itself."}, "notes": ["Our DFT code projects the states on free atoms' orbitals, made orthogonal by Löwdin's method, and our own script averages over energy, so counts and shares are approximate.", "A shell's centre is the mean energy of the middle 80% of its filled states, over all its element's atoms, and its marks are the means around their 10% and 90% points. Its count includes its share of the bonds, so a formally empty shell has one too.", "What a shell has below the lowest energy that is counted, as in the 2s bands of N, O and F, is left out, so its count can be short.", "Energies are from the Fermi level, and states are counted down to −12 eV. A shell may have gaps between its marks, so its centre is a mean and needn't be a level. Weight in a distant band can pull a mark far out, and the centre too.", "The U lowers the filled states of the shell that it acts on and raises the empty ones, so these figures depend on its size.", "In reality the 5f states of Am are much changed by spin–orbit coupling and by correlation, which are left out, so their figures are only a rough guide.", "Densities of states are of both spins, and are converged to about 5%, except beside narrow peaks and in dips. Those at the Fermi level are averaged over about 0.1 eV, so beside a steep edge they take in its tail.", "The rest of the states lies in shells that aren't named, such as most elements' outer s, or in no orbital, as between the atoms. Most metals' empty p shells aren't projected on, so their neighbours' counts and shares take in part of that weight.", "The empty d shell of Sr is projected on for the shares, and not for the counts.", "The d shells of Sr and Am are wide enough to take in part of the neighbours' states, so their weight in the filled states and at the Fermi level can be too high.", "The remaining notes are on the crystal's structure and ground state.", "Nearly all the compounds of Am from which the hull is built are copies of like elements' compounds, so a missing competing phase is likelier than usual.", "A partly filled 5f shell has several states in r²SCAN, and a calculation can end in one that is up to 0.1 eV per atom above the lowest, with another gap and another ranking of the magnetic orders. In our tests against measurement, r²SCAN bound trivalent americium too weakly, by about 0.8 eV for each Am atom, and tetravalent by 0.4. So it can make americium divalent where it really isn't.", "The ground state's moments on americium are the spins alone, without the orbital moments that spin–orbit coupling brings. In trivalent americium, the usual kind, the orbital moment cancels the spin, so americium may really have no moment.", "r²SCAN puts the filled 5f levels of americium too high and the empty ones too low, which can close a gap, and then makes its magnetic order unreliable.", "r²SCAN+U can choose the wrong magnetic order, or give one to a crystal that really has none."], "caution": "The crystal's structure or ground state is in some doubt; see the notes after the results.", "values": {"filled_shells": {"Fe 3d": {"electrons_per_atom": 5.7, "centre_eV": -6.31, "lower_mark_eV": -7.4, "upper_mark_eV": -2.3}, "Am 6d": {"electrons_per_atom": 1.2, "centre_eV": -4.19, "lower_mark_eV": -6.5, "upper_mark_eV": -2.2}, "Am 5f": {"electrons_per_atom": 6.1, "centre_eV": -1.07, "lower_mark_eV": -2.9, "upper_mark_eV": -0.3}, "O 2p": {"electrons_per_atom": 5.0, "centre_eV": -3.46, "lower_mark_eV": -6.1, "upper_mark_eV": -1.6}}, "states_at_the_fermi_level_per_eV_per_atom": 0.42, "mean_states_per_eV_per_atom_in_ranges_from_the_fermi_level": {"−1.5 to 0 eV": 0.71, "−0.3 to 0 eV": 0.41, "0 to 0.3 eV": 0.17, "0 to 1.5 eV": 0.13}, "shares_at_the_fermi_level_percent": {"Am 5f": 78, "O 2p": 17, "Fe 3d": 2, "Am 6d": 1, "the rest": 2}, "states_at_the_fermi_level_per_eV_per_atom_of_its_element": {"Sr 4d": 0.021, "Fe 3d": 0.032, "Am 6d": 0.036, "Am 5f": 2.2, "O 2p": 0.12}}, "structure": {"cell": {"a": 5.463, "b": 7.761, "c": 5.565, "beta": 90.22}, "sites": [["Sr", "1a", 0.0032, 0, -0.0107], ["Fe", "2c", 0.0048, 0.2502, 0.5261], ["Fe", "2c", 0.5116, 0.25, 0.0213], ["Am", "1a", 0.5052, 0, 0.4795], ["Am", "1b", 0.0104, 0.5, 0.0678], ["Am", "1b", 0.5047, 0.5, 0.5623], ["O", "1a", 0.0893, 0, 0.5365], ["O", "1a", 0.458, 0, 0.0546], ["O", "1b", 0.5954, 0.5, -0.0119], ["O", "1b", 0.9301, 0.5, 0.5104], ["O", "2c", 0.2039, 0.2992, 0.8298], ["O", "2c", 0.314, 0.2924, 0.3293], ["O", "2c", 0.6886, 0.2149, 0.7041], ["O", "2c", 0.8136, 0.2343, 0.2203]], "relaxed_in": "r²SCAN+U (U = 2.5 eV on Fe)", "starting_structure": "a guess, made by putting other elements into another crystal's structure, with its cell estimated from like compounds, by learned potentials and a fit to DFT's volumes"}, "ground_state": {"method": "r²SCAN+U", "program": "our DFT code", "energy_above_hull_meV_per_atom": 31, "magnetic_order": "ferrimagnetic"}, "notes_on_the_results": {"notes": ["Within 1.5 eV of the Fermi level the density of states, per eV and atom and averaged over about 0.1 eV, is highest (1.25) at −1.10 eV. It stays above half of that from −1.63 to −0.88 eV, which reaches beyond those 1.5 eV. Within 1.5 eV of the Fermi level it is lowest (0.000) at +1.30 eV.", "The remaining notes are on the crystal's structure and ground state.", "The electrons with a U may settle in several states, and this is the lowest that a search found in this cell.", "The crystal comes out as a metal with its U, which suits insulators: a U favours moments, and an order of charges or orbitals that would open a gap can be missed."]}, "run_times": {"this_property": ["Our DFT code, r²SCAN+U single point with density of states, 2 runs (20 atoms, 245 k-points, 1,296-point k-mesh for the density of states, spin-polarised): 15 to 16 min each on 16 vCPUs (Intel Xeon).", "Of these, the runs added for the analysis of the shells (methods run: r²SCAN+U) used 4.3 vCPU-hours.", "Of these, the runs added for the analysis of the Fermi level (methods run: r²SCAN+U) used 4.0 vCPU-hours.", "A calculation may also rest on runs that weren't added for it."]}}